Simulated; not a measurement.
{"formula": "Ba2VF8", "space_group": "C2/m", "property": "electric field gradients and quadrupole couplings", "method": {"name": "r²SCAN+U (U = 1 eV on V)", "program": "dft", "known_error": "In our tests on 74 crystals, none a known magnet or with a U, 83 quadrupole couplings lay typically 10% from the measured ones, but small ones can be far off, and in four salts with nearly degenerate d orbitals Fe's Mössbauer splittings were mostly 1.6 to 3 times too large."}, "notes": ["The gradients are for atoms at rest. Vzz is the tensor's principal value of largest size. A coupling is the size of eQVzz/h, for the isotope's tabulated quadrupole moment Q (Stone, IAEA, INDC(NDS)-0833, 2021). A site's number counts its element's sites in the structure's order.", "The gradients are those of the magnetic state, whose order, uneven filling of the orbitals or slight distortion can give a site a gradient or an asymmetry that the structure's symmetry forbids. Where it makes a site's atoms differ, the largest is given. An NQR line leaves out the hyperfine field of that order, which would split it.", "The remaining notes are on the crystal's structure and ground state.", "In our tests on five chlorides and bromides, the gap in r²SCAN with a U was up to 1.5 eV too narrow. We have tested no fluoride, whose gap may be several eV too narrow.", "r²SCAN+U can choose the wrong magnetic order, or give one to a crystal that really has none.", "A U can give moments to a compound with one d electron that really has none, as it does the metal SrVO₃, and VO₂, whose ions really pair."], "caution": "The crystal's structure or ground state is in some doubt; see the notes after the results.", "structure": {"cell": {"a": 6.351, "b": 14.874, "c": 4.702, "beta": 130.08}, "sites": [["Ba", "4g", 0, 0.3384, 0], ["V", "2a", 0, 0, 0], ["F", "4h", 0, 0.2401, 0.5], ["F", "4i", 0.2278, 0, 0.8776], ["F", "8j", 0.2219, 0.0884, 0.3362]], "relaxed_in": "r²SCAN+U (U = 1 eV on V)", "starting_structure": "a calculated one from the Alexandria database"}, "values": {"sites": {"Ba": {"Vzz_1e21_V_per_m2": -14.0, "asymmetry": 0.43, "isotope": "137Ba", "quadrupole_coupling_size_MHz": 79.9, "highest_NQR_line_MHz": 41.2}, "V": {"Vzz_1e21_V_per_m2": 12.2, "asymmetry": 0.32, "Vzz_axis": "at 46° to its shortest bond (to F)", "isotope": "51V", "quadrupole_coupling_size_MHz": 15.3, "highest_NQR_line_MHz": 3.24}, "F1": {"Vzz_1e21_V_per_m2": 1.96, "asymmetry": 0.39}, "F2": {"Vzz_1e21_V_per_m2": 6.98, "asymmetry": 0.13}, "F3": {"Vzz_1e21_V_per_m2": 6.85, "asymmetry": 0.32}}}, "ground_state": {"method": "r²SCAN+U", "program": "dft", "energy_above_hull_meV_per_atom": 24, "magnetic_order": "ferromagnetic", "kind_of_order_is_decided_in_this_method": false}, "notes_on_the_results": {"notes": ["By Löwdin's projections, V's d orbitals hold 2.92 electrons, and dxy + dx²−y² − (dxz + dyz)/2 − dz² is +0.69, with z along the axis of Vzz. These counts move charge from anions to cations, so they compare only between sites with like neighbours, and to about 0.03 electron. A positive imbalance makes Vzz more positive, but uneven p orbitals, which aren't counted, often outweigh it.", "The remaining notes are on the crystal's structure and ground state.", "The magnetic order is undecided, since the lowest states are too close to rank with confidence.", "The gap depends on the order: in r²SCAN+U and on the same k-points, another state, with opposed spins and no net moment, has a gap that is 0.16 eV wider.", "The electrons with a U may settle in several states, and this is the lowest that a search found in this cell."]}, "run_times": {"this_property": ["r²SCAN+U single point with electric field gradients (11 atoms, 216 k-points, spin-polarised): 16 s on 16 vCPUs (AMD EPYC).", "r²SCAN+U single point (11 atoms, 216 k-points, spin-polarised): 23 s on 16 vCPUs (AMD EPYC).", "Together these used 10 vCPU-minutes."]}}